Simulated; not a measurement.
{"material": "amorphous Si₉₂Sc₈ oxide", "family": "silicate, aluminate and oxynitride glasses", "design": {"Al": 0, "Mg": 0, "Sr": 0, "La": 0, "Y": 0, "Sc": 8, "Ta": 0, "Ti": 0, "nitrogen": 0}, "nominal_atomic_percent": {"Si": 31.08, "Sc": 2.7, "O": 66.22}, "method": "A learned potential (a NEP fitted to r²SCAN) cooled 16 melts of about 401 atoms from 4136 K at 7 K/ps in LAMMPS. Anions were kept from pairing in the melts, and any percentage of N in the name is of the anions. The densities and neighbours are the potential's, at 300 K, over the 16 that stayed amorphous. The mean coordination counts the anions around a cation, which lie within 2.75 Å of Sc and 2.1 Å of Si. The neighbours are counted in the same way. The rest are means over small cells, which the potential quenched faster. r²SCAN in the DFT code relaxed the atoms without spin, in a cell whose volume the potential had set, and HSE06 was run on the result. A gap lies between a cell's highest filled and lowest empty levels at Γ, so tail and defect states count. The formation energy is from the elements' crystals and O₂ and N₂ molecules, with no correction. The quench is many orders of magnitude faster than any real melt's, and the glass has no hydrogen or pores, so a deposited film may be denser or lighter. This composition may crystallise or unmix when it is really melted.", "check_against_measurements": {"summary": "This method's density was compared with 56 measurements on bulk silicate, aluminate and oxynitride glasses, of which 23 were new after the potential's last refit. It was 4% low on average and 11% low at worst, in the only glass with Ta, and a change between two glasses was off by 3.7% (root mean square). Only one glass had Ti, and every one with nitrogen also had Mg, Sr, Sc, Y or La. The number density is the same quantity over the known mean mass, so it has the same errors. No deposited film was compared, and nor was any gap, formation energy or coordination number.", "properties": {"density": {"bar": "met", "least_change_taken_as_resolved": "8%"}, "number density": {"bar": "met", "least_change_taken_as_resolved": "8%"}}}, "density_g_per_cm3": {"mean": 2.262, "standard_error": 0.013}, "atoms_per_nm3": {"mean": 66.313, "standard_error": 0.354}, "mean_coordination": {"mean": 4.067, "standard_error": 0.005}, "formation_energy_ev_per_atom": {"mean": -2.959, "standard_error": 0.005}, "r2scan_gap_ev": {"mean": 5.024, "standard_error": 0.115}, "hse06_gap_ev": {"mean": 6.264, "standard_error": 0.103}, "each_glass_density_g_per_cm3": [2.139, 2.276, 2.303, 2.231, 2.304, 2.228, 2.226, 2.305, 2.25, 2.327, 2.305, 2.291, 2.186, 2.251, 2.29, 2.275], "neighbours": {"Sc": {"O": {"number": 4.828, "distance_angstrom": 2.12}}, "Si": {"O": {"number": 4.001, "distance_angstrom": 1.625}}}, "small_cells": {"asked": 6, "relaxed": 6, "with_hse06": 6, "whose_relaxation_ended_early": 0, "with_crystalline_order": 0}, "run_times": ["a learned potential's quench at 7 K/ps in LAMMPS, 4 melts to a run, 4 runs (400 to 402 atoms): 3,838 to 4,207 s each on 4 vCPUs (AMD EPYC).", "a learned potential's quench of 6 small cells in LAMMPS (80 atoms): 182 s on 4 vCPUs (AMD EPYC).", "r²SCAN relaxation, 6 runs (80 atoms): 24 to 54 s each on 16 vCPUs (AMD EPYC, Intel Xeon).", "r²SCAN single point, 6 runs (80 atoms): 5 to 13 s each on 16 vCPUs (AMD EPYC, Intel Xeon).", "HSE06 single point, 6 runs (80 atoms): 11 to 41 s each on 16 vCPUs (AMD EPYC, Intel Xeon)."]}